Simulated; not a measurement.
{"about": "The threshold displacement energy is the least kinetic energy that one atom of a crystal has to be given for a defect to be left behind. It decides which ions and electrons damage the crystal in plasma etching, ion implantation and electron microscopy, and it depends strongly on the direction of the kick.", "case": "As, bonded to 2 Ga and 2 In, in InGaAs2 (CuAu-ordered zinc blende structure), kicked in one direction (random direction 6, along [1 −0.47 −0.69], 56° from pointing at a bonded neighbour)", "series": ["Displacing As, bonded to 2 Ga and 2 In, in InGaAs2 (CuAu-ordered zinc blende structure), as the kick's direction (indexed in pseudo-cubic axes) changes", "Displacing an atom Z, bonded to 2 A and 2 X, in crystals AXZ2 of the CuAu-ordered zinc blende structure, with the kick's direction fixed (random direction 6, along [1 −0.47 −0.69], 56° from pointing at a bonded neighbour), as the crystal changes"], "method": "Born–Oppenheimer molecular dynamics in r²SCAN, in VASP (plane waves to 300 eV, the PAW files In_d_GW, Ga, As, one mean-value k-point, no spin, and Gaussian smearing of 0.1 eV), in a cell of 144 atoms at the lattice constants of r²SCAN. One atom of the relaxed crystal is given the kick, and our own velocity Verlet integrator moves the atoms on VASP's forces. Friction on the half of the atoms that lie farthest from the kick stands in for the rest of the crystal. A trajectory ends once every atom is back on a site of its own element, though not necessarily its first one, or once the damage has stopped changing. What is left is then relaxed, and counts as damage if an atom is still out of place and the cell lies over 0.5 eV above the perfect one. The kick is raised in strides of 20%, or more while no atom gets far, and the first stride that leaves damage is halved. Where an atom first went over 1.8 bonds and came back, at under two thirds of the threshold, the kicks 9.5% on either side are tried too. This ordered crystal stands in for the alloy in chips, which is random.", "limits": "The nuclei are classical and start at rest, with no thermal or zero-point motion, which would blur the threshold. The electrons stay in their lowest state without spin, so excited states and doping play no part. The cell as a whole is neutral, though a vacancy and an interstitial in it can take opposite charges. Damage counts as lasting if it's still there at the end, however small the barrier to its healing, so much of it may not survive at room temperature. A stronger kick doesn't always leave more damage, and a narrow window of damage can be missed between the kicks that were tried, or below them.", "tests_of_the_method": "The cell's size, the friction and the rules for ending a trajectory were tested without DFT, on 180 thresholds in eight classical models of Si, diamond, SiC, GaN, CdTe, quartz and MgO, against longer runs in cells of about 4,000 atoms with no friction, and with the damage relaxed in both. Of the thresholds for any damage, 60% were the same and 86% within 20%, but 8% differed by over a factor of 1.5, and those for a vacancy and an interstitial did about as well. In the same models a search in steps of 9.5% found a lower window of damage in a tenth of the cases, a median 30% lower. The PAW files' errors at short range are from two free atoms' energy in r²SCAN, in VASP at 400 eV, less that with all electrons, in PySCF. Of 24 relaxed vacancy–interstitial pairs that were drawn at random (in Al2O3, AlN, GaAs, Ge, MgO, Si3N4, SiC, SiGe, SiO2), and run for 0.5 ps at about 250 K, 24 lasted. ", "lab_check": "In tetrahedral semiconductors this method passed its check against measurements. It sets r²SCAN's least threshold for a vacancy and an interstitial, over 10 to 16 directions, against one study's least threshold for each atom, as measured by irradiation with electrons: Si in Si, 10.4 against 12.9 eV (−19%, Loferski and Rappaport, Phys. Rev. 111, 432 (1958)); Ge in Ge, 9.52 against 14.5 eV (−34%, Loferski and Rappaport, Phys. Rev. 111, 432 (1958)); C in diamond, 31.1 against 35 eV (−11%, Phys. Rev. B 14, 3690 (1976)); C in SiC (3C), 18 against 21 eV (−14%, Limoge, C. R. Physique 9, 370 (2008)); As in GaAs, 10.4 against 10 eV (+4%, Barry et al., IEEE Trans. Nucl. Sci. 37, 1726 (1990)); P in InP, 10.4 against 8 eV (+30%, Massarani and Bourgoin, Phys. Rev. B 34, 2470 (1986)); Ga in GaN, 23.7 against 19 eV (+25%, IEEE Trans. Nucl. Sci. (2002)). The median error is 19%, against a pass mark of 25%. Of the 13 pairs whose measured values differ by a factor of 1.5 or more, 11 are in the right order, against a mark of 80%, and the error in their log ratios is 32% of those ratios' size, against a mark of 50%. Our rule for an empty site was changed after InP's first results had been seen. That is 7 of the 14 atoms that were planned, and the rest were left out for their cost and their little use in chips. Indium in InP wasn't among them, as its two measurements disagree (3 to 4 eV, and 6.7), but our 10.4 eV is at least 55% over both, and with 6.7 the pairs' order would just miss its mark. Our damage may be among any element and has to last only a picosecond or less, whereas a measurement is put down to one element, and sees only defects that last far longer.", "crystal_in_r²SCAN": {"name": "InGaAs2 (CuAu-ordered zinc blende structure)", "axes_in_which_directions_are_indexed_Å": {"a": [4.153, 4.153, 0.0], "b": [-4.153, 4.153, 0.0], "c": [0.0, 0.0, 5.921]}, "volume_per_atom_Å³": 25.53, "masses_Da": {"In": 114.82, "Ga": 69.72, "As": 74.92}, "shortest_distance_between_the_supercell's_images_Å": 17.2, "the_struck_atom's_bonds_Å": {"Ga": [2.48, 2.48], "In": [2.62, 2.62]}, "the_struck_atom's_Bader_charge": -0.73, "mean_Bader_charges": {"In": 0.78, "Ga": 0.68, "As": -0.73}}, "direction": {"name": "random direction 6, along [1 −0.47 −0.69], 56° from pointing at a bonded neighbour", "unit_vector": [0.794, 0.288, -0.535], "atoms_near_its_line": [{"element": "Ga", "ahead_Å": 0.92, "aside_Å": 2.31}, {"element": "In", "ahead_Å": 1.45, "aside_Å": 2.18}, {"element": "As", "ahead_Å": 3.96, "aside_Å": 1.78}, {"element": "In", "ahead_Å": 4.75, "aside_Å": 1.24}]}, "threshold_displacement_energy_in_r²SCAN": {"for_any_lasting_damage": {"eV": 12.5, "between_eV": [11.9, 13.1]}, "for_a_vacancy_and_an_interstitial": {"eV": 12.5, "between_eV": [11.9, 13.1]}, "about": "Each is the middle of the two kicks that it lies between. The second needs an empty site: one that is left over when as many sites as possible are each given an atom of their own, within 0.8 of their shortest bond, or 0.65 for an atom of another element that has a nearer site. The second is usually sought up to three times the first, or 153 eV. The first also counts switched bonds and swapped atoms, if they cost over 0.5 eV. Either counts damage among any of the crystal's elements, and not only the struck one."}, "kicks_tried_in_r²SCAN": [{"kick_eV": 6.91, "outcome": "no damage: the crystal healed", "farthest_move_of_the_struck_atom_Å": 2.56, "most_kinetic_energy_of_another_atom_eV": 0.5, "fs": 301, "steps": 57, "drift_in_energy_as_percent_of_the_kick": 0.0}, {"kick_eV": 8.29, "outcome": "no damage: the crystal healed", "farthest_move_of_the_struck_atom_Å": 2.88, "most_kinetic_energy_of_another_atom_eV": 1.1, "fs": 374, "steps": 72, "drift_in_energy_as_percent_of_the_kick": -0.1}, {"kick_eV": 9.95, "outcome": "no damage: the crystal healed", "farthest_move_of_the_struck_atom_Å": 3.4, "most_kinetic_energy_of_another_atom_eV": 0.8, "fs": 672, "steps": 107, "drift_in_energy_as_percent_of_the_kick": 0.6}, {"kick_eV": 11.9, "outcome": "no damage: the crystal healed", "farthest_move_of_the_struck_atom_Å": 4.54, "most_kinetic_energy_of_another_atom_eV": 1.3, "fs": 561, "steps": 101, "drift_in_energy_as_percent_of_the_kick": -0.1}, {"kick_eV": 13.1, "outcome": "damage (empty sites: 1 As; atoms between sites or sharing one: 1 As)", "farthest_move_of_the_struck_atom_Å": 5.89, "most_kinetic_energy_of_another_atom_eV": 0.7, "stored_energy_eV": 6.19, "fs": 563, "steps": 99, "drift_in_energy_as_percent_of_the_kick": -0.8}, {"kick_eV": 14.3, "outcome": "damage (empty sites: 1 As; atoms between sites or sharing one: 1 As and 1 Ga)", "farthest_move_of_the_struck_atom_Å": 6.66, "most_kinetic_energy_of_another_atom_eV": 1.0, "stored_energy_eV": 5.55, "fs": 972, "steps": 157, "drift_in_energy_as_percent_of_the_kick": -1.3}], "course_of_the_weakest_damaging_kick_in_r²SCAN": {"kick_eV": 13.1, "columns": ["fs", "the struck atom's distance from its site, Å", "its kinetic energy, eV", "the cell's potential energy, eV"], "rows": [[6.9, 0.4, 12.49, 0.61], [8.88, 0.51, 12.17, 0.92], [12.93, 0.73, 11.45, 1.62], [19.25, 1.07, 10.44, 2.55], [28.09, 1.51, 9.53, 3.23], [39.73, 2.06, 8.19, 4.38], [61.86, 2.93, 4.31, 7.95], [89.78, 3.66, 2.22, 8.59], [136.16, 4.48, 0.83, 10.02], [203.66, 5.19, 0.88, 9.29], [300.84, 5.89, 0.07, 10.05], [450.84, 5.61, 0.14, 9.13]], "highest_potential_energy": {"eV": 10.15, "as_percent_of_the_kick": 77, "fs": 151.2, "the_struck_atom's_distance_from_its_site_Å": 4.68}, "most_kinetic_energy_of_another_atom": {"element": "In", "eV": 0.74, "fs": 94.5}, "closest_approaches_Å": {"As–As": 2.14, "As–Ga": 2.2, "As–In": 2.26, "Ga–Ga": 3.52, "Ga–In": 2.55, "In–In": 3.26}, "error_of_the_PAW_files_for_two_free_atoms_that_close_as_percent_of_the_kick": {"As–As": -0.2}}, "what_it_leaves_in_r²SCAN": {"kick_eV": 13.1, "the_struck_atom_ends": "between sites, 5.7 Å from its start", "empty_sites": [{"element": "As", "from_the_struck_atom's_site_Å": 0.0}], "atoms_out_of_place": 1, "those_atoms": [{"atom": "the struck As (number 2)", "moved_Å": 5.66, "nearest_site": "As", "from_that_site_Å": 2.22, "from_the_nearest_empty_site_or_its_periodic_image_Å": 5.66, "neighbours_Å": [["As", 2.36], ["In", 2.68], ["In", 2.69], ["As", 2.78], ["As", 2.8], ["Ga", 2.91]]}], "atoms_that_took_a_like_atom's_site": 0, "stored_energy_eV": 6.19, "stored_as_percent_of_the_kick": 47}, "energies_by_method": {"about": "Single points in VASP, without spin, on the r²SCAN structures from the kick of 13.1 eV, each less the perfect cell's energy in the same method. They show how far the methods agree on the energies behind the threshold, and aren't thresholds themselves.", "potential_energy_of_its_highest_frame": {"r²SCAN": {"eV": 10.15}, "PBEsol": {"eV": 8.87, "percent_over_r²SCAN": -12.6}, "RPBE": {"eV": 9.24, "percent_over_r²SCAN": -8.9}, "HSE06": {"eV": 10.49, "percent_over_r²SCAN": 3.3}, "with_other_settings": {"r²SCAN on four k-points": {"eV": 10.06, "percent_over_r²SCAN": -0.9}}, "the_methods_agree_on_its_sign": true}, "energy_stored_in_the_relaxed_damage": {"r²SCAN": {"eV": 6.19}, "PBEsol": {"eV": 5.21, "percent_over_r²SCAN": -15.9}, "RPBE": {"eV": 5.13, "percent_over_r²SCAN": -17.2}, "HSE06": {"eV": 6.43, "percent_over_r²SCAN": 3.9}, "with_other_settings": {"r²SCAN on four k-points": {"eV": 6.15, "percent_over_r²SCAN": -0.8}}, "the_methods_agree_on_its_sign": true}, "spin": "In r²SCAN, a start from parallel moments on the atoms around the damage finds no lower state with spin."}, "projectiles_from_r²SCAN's_threshold_for_any_damage": {"about": "The least energy with which each could hand a free atom of this element 12.5 eV, in one head-on collision. These aren't a real ion's thresholds: it loses energy on its way in and pushes on several atoms at once, but in a compound can hand on more by way of another element's atom.", "ions_eV": {"H": 239.0, "He": 64.9, "B": 28.4, "F": 19.4, "Ar": 13.8, "As": 12.5, "Xe": 13.5}, "electron_keV": 324.0}, "structures": {"about": "Lengths are in Å, positions are Cartesian, and atoms are counted from 0.", "primitive_cell": {"symbols": ["In", "Ga", "As", "As"], "cell": [[4.1531, 0.0, 0.0], [0.0, 4.1531, 0.0], [0.0, 0.0, 5.9211]], "positions": [[0.0, 0.0, 0.0], [2.0765, 2.0765, 2.9606], [0.0, 2.0765, 1.5979], [2.0765, 0.0, 4.3232]]}, "struck_atom_of_the_primitive_cell": 2, "supercell_in_primitive_vectors": [[3, 0, 2], [0, 3, 2], [-3, 0, 2]], "struck_atom_of_the_supercell": {"number": 2, "starts_at": [-8.306, 2.077, 13.44]}, "supercell_after_the_kick_of_13.1_eV": {"symbols": ["In", "Ga", "As", "As", "In", "Ga", "As", "As", "In", "Ga", "As", "As", "In", "Ga", "As", "As", "In", "Ga", "As", "As", "In", "Ga", "As", "As", "In", "Ga", "As", "As", "In", "Ga", "As", "As", "In", "Ga", "As", "As", "In", "Ga", "As", "As", "In", "Ga", "As", "As", "In", "Ga", "As", "As", "In", "Ga", "As", "As", "In", "Ga", "As", "As", "In", "Ga", "As", "As", "In", "Ga", "As", "As", "In", "Ga", "As", "As", "In", "Ga", "As", "As", "In", "Ga", "As", "As", "In", "Ga", "As", "As", "In", "Ga", "As", "As", "In", "Ga", "As", "As", "In", "Ga", "As", "As", "In", "Ga", "As", "As", "In", "Ga", "As", "As", "In", "Ga", "As", "As", "In", "Ga", "As", "As", "In", "Ga", "As", "As", "In", "Ga", "As", "As", "In", "Ga", "As", "As", "In", "Ga", "As", "As", "In", "Ga", "As", "As", "In", "Ga", "As", "As", "In", "Ga", "As", "As", "In", "Ga", "As", "As", "In", "Ga", "As", "As"], "cell": [[12.4592, 0.0, 11.8422], [0.0, 12.4592, 11.8422], [-12.4592, 0.0, 11.8422]], "positions": [[-8.77, 0.5, 12.39], [-6.41, 2.38, 14.37], [-2.97, 2.09, 11.56], [-6.3, 0.22, 15.95], [-8.02, 3.73, 12.26], [-6.26, 6.28, 14.85], [-8.28, 6.13, 13.43], [-6.21, 4.18, 16.13], [-8.32, 4.13, 17.69], [-6.24, 6.23, 20.72], [-8.31, 6.2, 19.33], [-6.22, 4.16, 22.09], [-8.32, 8.31, 17.77], [-6.35, 10.45, 20.82], [-8.35, 10.38, 19.37], [-6.25, 8.32, 22.1], [-4.17, -0.01, 5.95], [-2.05, 2.07, 8.8], [-4.17, 2.07, 7.54], [-2.04, -0.13, 10.18], [-4.38, -0.19, 11.68], [-1.89, 2.09, 14.99], [-3.97, 2.11, 13.7], [-2.03, -0.03, 16.24], [-4.24, 0.08, 17.65], [-2.08, 2.07, 20.7], [-4.17, 2.08, 19.34], [-2.15, -0.01, 22.04], [-4.23, 4.46, 11.66], [-2.04, 6.24, 14.84], [-4.14, 6.29, 13.49], [-2.01, 4.2, 16.26], [-4.15, 4.16, 17.76], [-2.07, 6.19, 20.74], [-4.15, 6.23, 19.37], [-2.06, 4.12, 22.1], [-4.14, 8.33, 11.83], [-2.07, 10.37, 14.82], [-4.15, 10.39, 13.45], [-2.08, 8.3, 16.22], [-4.18, 8.33, 17.81], [-2.1, 10.25, 20.67], [-4.24, 10.4, 19.43], [-2.08, 8.25, 22.11], [-4.17, 8.31, 23.7], [-2.05, 10.4, 26.65], [-4.16, 10.39, 25.32], [-2.08, 8.31, 28.0], [-0.09, -0.03, -0.06], [2.07, 1.8, 2.64], [-0.13, 2.03, 1.56], [2.05, -0.06, 4.31], [-0.01, -0.03, 5.91], [2.1, 2.07, 8.87], [0.05, 2.07, 7.48], [2.08, -0.01, 10.24], [0.0, -0.03, 11.85], [2.1, 2.06, 14.81], [0.05, 2.07, 13.45], [2.09, -0.02, 16.17], [0.06, -0.01, 17.82], [2.09, 2.08, 20.81], [0.03, 2.08, 19.4], [2.07, 0.01, 22.15], [0.08, 4.09, 5.8], [2.08, 6.22, 8.86], [0.05, 6.2, 7.42], [2.1, 4.15, 10.23], [0.04, 4.17, 11.85], [2.09, 6.2, 14.81], [0.01, 6.24, 13.44], [2.1, 4.13, 16.18], [0.07, 4.17, 17.83], [2.16, 6.15, 20.86], [0.07, 6.2, 19.47], [2.28, 4.06, 22.3], [0.05, 4.11, 23.67], [2.1, 6.14, 26.63], [0.01, 6.19, 25.28], [2.15, 3.96, 27.81], [-0.02, 8.31, 11.83], [2.07, 10.33, 14.82], [-0.01, 10.38, 13.43], [2.06, 8.26, 16.17], [0.02, 8.24, 17.81], [2.09, 10.38, 20.72], [0.0, 10.35, 19.35], [2.1, 8.3, 22.11], [0.01, 8.28, 23.7], [2.1, 10.35, 26.65], [0.02, 10.36, 25.29], [2.1, 8.25, 27.98], [0.03, 8.32, 29.57], [2.07, 10.38, 32.62], [0.01, 10.37, 31.23], [2.07, 8.28, 33.93], [4.18, 0.03, 5.84], [6.22, 2.09, 8.87], [4.16, 2.08, 7.49], [6.21, 0.01, 10.23], [4.15, -0.01, 11.85], [6.21, 2.09, 14.81], [4.16, 2.08, 13.44], [6.22, 0.02, 16.18], [4.15, 0.02, 17.79], [6.24, 2.04, 20.8], [4.16, 2.08, 19.4], [5.85, 0.06, 22.27], [4.17, 4.17, 11.85], [6.22, 6.25, 14.8], [4.15, 6.27, 13.43], [6.23, 4.17, 16.17], [4.17, 4.13, 17.79], [6.19, 6.27, 20.7], [4.13, 6.23, 19.36], [6.12, 4.18, 22.06], [4.13, 8.39, 11.85], [6.17, 10.47, 14.8], [4.11, 10.5, 13.42], [6.2, 8.36, 16.14], [4.13, 8.31, 17.76], [6.22, 10.4, 20.69], [4.15, 10.41, 19.32], [6.24, 8.33, 22.07], [4.17, 8.24, 23.69], [6.23, 10.41, 26.65], [4.17, 10.35, 25.27], [6.22, 8.35, 28.03], [8.27, 0.0, 11.84], [10.32, 2.06, 14.81], [8.26, 2.07, 13.44], [10.36, -0.01, 16.18], [8.32, 4.15, 11.85], [10.39, 6.23, 14.8], [8.3, 6.23, 13.45], [10.38, 4.14, 16.16], [8.3, 4.15, 17.78], [10.41, 6.34, 20.59], [8.28, 6.26, 19.33], [10.5, 4.28, 21.98], [8.27, 8.33, 17.72], [10.33, 10.42, 20.65], [8.25, 10.44, 19.27], [10.37, 8.35, 22.04]]}}, "run_times": ["r²SCAN relaxation of the crystal's own cell in VASP (4 atoms): 435 s on 16 vCPUs (Intel Xeon).", "r²SCAN relaxation in VASP (144 atoms): 983 s on 32 vCPUs (AMD EPYC).", "a leg of a r²SCAN trajectory in VASP, 16 runs (144 atoms): 2,009 to 3,774 s each on 32 vCPUs (AMD EPYC, Intel Xeon).", "r²SCAN relaxation after a trajectory, in VASP, 2 runs (144 atoms): 2,076 to 5,808 s each on 32 vCPUs (AMD EPYC).", "single points in VASP (r²SCAN, PBEsol, RPBE), 3 runs (144 atoms): 415 to 1,087 s each on 32 vCPUs (AMD EPYC, Intel Xeon).", "single point in VASP (r²SCAN), 4 runs (144 atoms): 849 to 2,907 s each on 32 vCPUs (AMD EPYC, Intel Xeon).", "single points in VASP (r²SCAN, HSE06), 3 runs (144 atoms): 8,226 to 9,836 s each on 32 vCPUs (AMD EPYC, Intel Xeon).", "r²SCAN single point in VASP, with Bader's charges by critic2 (144 atoms): 457 s on 32 vCPUs (Intel Xeon)."]}